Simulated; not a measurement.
{"material": "amorphous In₄₀Ga₃₂Zn₂₈ oxide", "nominal_atomic_percent": {"Ga": 13.56, "In": 16.95, "O": 57.63, "Zn": 11.86}, "how_its_cells_were_made": "The learned potential PET-MAD-S 1.6 cooled 6 melts of about 98 atoms (starting temperature 3000 to 3400 K) at 67 to 75 K/ps, with its pressure corrected to DFT's, to 45% of their starting temperature, and then to 300 K in a few ps. VASP, in r²SCAN+rVV10 without spin, then relaxed each glass's atoms and volume at 0 K. Springs kept the hot anions from pairing. So fast a quench leaves more disorder than a real glass has, and the composition may really crystallise or unmix.", "cells": 6, "density": {"method": "The volume that VASP's r²SCAN+rVV10 gave after the learned potential's quench.", "known_error": "It was 4% from the measured density (root mean square) in 45 oxide glasses and dense films.", "g_per_cm3": 6.15}, "thermal_conductivity": {"method": "Calculated by the harmonic theory of Allen and Feldman, in r²SCAN+rVV10 without spin, by our plane-wave PAW DFT code. That relaxed each cell's atoms again at its volume, to 0.003 eV/Å, and found its force constants by perturbation theory, at 500 eV and Γ. They were interpolated to 4×4×4 wavevectors, with the long-ranged forces of the Born charges. A mode's diffusivity sums its couplings to the others by the heat flux, and we gave that sum's delta function a Gaussian's standard deviation of 1 meV, which is four spacings of the lower half of the modes. The modes have Bose–Einstein statistics, and the structure is frozen at every temperature. Anharmonicity, the long free paths of sound waves, any electrons' heat and a film's interfaces are left out.", "known_error": "It usually reads low, and it failed its check on films. For about 55 bulk oxide glasses at room temperature, it gave a median 0.8 of the measured value, and 0.65 to 1.1 for eight in ten. About a quarter of those were measured as diffusivities, which we multiplied by our own heat capacities. For 19 oxide and nitride films the median was 0.8 too, but that range was 0.5 to 1.6, and it predicted the changes between one laboratory's films no better than assuming none. In–Zn and In–Ga–Zn oxides read 0.45 to 0.75, and no oxide of Hf or Zr could be checked. Other temperatures are nearly unchecked, and the cold values can be much lower still, as Si₃N₄'s was at 100 K.", "numerical_tests": "In tests on three to fourteen oxide cells each, other k-points, a higher cutoff or HSE06 moved the value at 300 K by under 2%. Twice the atoms moved Al₂O₃'s by 2%, and SiO₂'s by −1 ± 8%. VASP's force constants, with our own sum, agreed within 3% in two cells.", "at_300_k_w_per_m_k": 0.802, "its_standard_error_over_the_cells": 0.01, "by_cell_at_300_k_w_per_m_k": {"1": 0.821, "2": 0.829, "3": 0.795, "4": 0.733, "5": 0.809, "6": 0.824}, "thermal_diffusivity_at_300_k_mm2_per_s": 0.307, "by_temperature_w_per_m_k": {"100 K": 0.457, "150 K": 0.597, "200 K": 0.692, "250 K": 0.757, "300 K": 0.802, "400 K": 0.855, "500 K": 0.884, "600 K": 0.902}}, "minimum_thermal_conductivity": {"method": "Cahill and Pohl's formula, for comparison, with the speeds of sound from Voigt's averages of VASP's r²SCAN+rVV10 elastic constants. For those a learned potential proposed how the ions follow a strain.", "known_error": "For about 75 oxides and nitrides, the value at 300 K was a median 1.0 times the measured one, and 0.7 to 1.6 for eight in ten. Such cells' Young's moduli average about a fifth under the measured ones, so the speeds are probably a tenth low.", "longitudinal_and_transverse_speeds_km_per_s": [5.06, 2.56], "at_300_k_w_per_m_k": 0.94, "at_high_temperature_w_per_m_k": 1.1}, "thermodynamics": {"method": "Our harmonic sums over the same r²SCAN+rVV10 modes of our DFT code, at constant volume.", "known_error": "They weren't checked against measurements. They leave out anharmonicity, expansion, the glass transition and the configurational entropy.", "heat_capacity_j_per_g_k": {"100 K": 0.191, "150 K": 0.277, "200 K": 0.343, "250 K": 0.39, "300 K": 0.425, "400 K": 0.468, "500 K": 0.492, "600 K": 0.507}, "vibrational_entropy_at_300_k_j_per_k_and_mole_of_atoms": 21.7, "zero_point_energy_mev_per_atom": 62.8}, "vibrations": {"method": "Our sums over the same harmonic r²SCAN+rVV10 modes and Allen–Feldman diffusivities of our DFT code, with the cells pooled. A participation ratio is 1 where all atoms share a mode's energy equally.", "known_error": "They weren't checked against measurements. In four cells of various glasses, VASP's wavenumbers agreed within about 5 cm⁻¹ (root mean square). So small a cell describes the lowest band poorly, and overstates a localised mode's participation ratio.", "columns": ["per cent of the modes", "their mean diffusivity in mm²/s", "per cent of the conductivity at 300 K", "their mean participation ratio at Γ", "per cent of the infrared intensity at Γ, by the Born charges of every cell"], "by_wavenumber_per_cm": {"0 to 50": [1.8, 0.84, 6.2, 0.18, 0.2], "50 to 100": [9.1, 0.459, 17.2, 0.29, 1.3], "100 to 150": [12.3, 0.396, 19.8, 0.33, 2.4], "150 to 200": [10.1, 0.37, 14.7, 0.39, 3.8], "200 to 250": [8.7, 0.294, 9.7, 0.39, 5.8], "250 to 300": [7.6, 0.214, 5.9, 0.36, 7.1], "300 to 350": [6.7, 0.202, 4.6, 0.31, 9.2], "350 to 400": [5.9, 0.221, 4.1, 0.25, 12.4], "400 to 450": [5.7, 0.244, 4.1, 0.23, 17.6], "450 to 500": [6.4, 0.236, 4.2, 0.25, 12.9], "500 to 550": [6.2, 0.219, 3.4, 0.24, 8.8], "550 to 600": [5.9, 0.207, 2.8, 0.23, 7.0], "600 to 650": [5.3, 0.17, 1.9, 0.19, 4.9], "650 to 700": [4.6, 0.121, 1.0, 0.12, 3.6], "700 to 750": [2.5, 0.071, 0.3, 0.07, 1.9], "750 to 800": [1.1, 0.02, 0.0, 0.03, 1.0], "800 to 850": [0.1, 0.002, 0.0, 0.02, 0.1]}}, "dielectric_response": {"method": "Perturbation theory in r²SCAN+rVV10 by our DFT code, on a shifted 2×2×2 mesh, with the ions' part from the harmonic modes at Γ. One soft mode can dominate that part in a cell, so these are medians over every cell.", "known_error": "These weren't themselves checked against measurements. In 356 oxide cells both constants were a median 2% above those of a method in VASP, whose static constant erred by about 25% against measured oxides. That one was 1.6 to 1.8 times too high for five of nine films with much La or Zr, and only 0.4 to 0.6 of the four highest measured constants, those of Nb₂O₅, SrTa₂O₆, LaLuO₃ and a bismuth borate.", "electronic_dielectric_constant": 4.17, "static_dielectric_constant": 14.1, "mean_born_charges_e": {"Ga": 2.92, "In": 3.24, "O": -2.09, "Zn": 2.16}}, "run_times": ["r²SCAN+rVV10 relaxation, perturbation theory with a field and Allen–Feldman sums in our DFT code, 6 runs (97 to 99 atoms): 457 to 814 s each on 16 vCPUs (AMD EPYC)."]}